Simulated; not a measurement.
{"film": "amorphous In₂O₃", "defect": "one added H", "method": "Plane-wave PAW DFT in VASP 6.6.1, with the potentials In_d, Ga_d_GW, Zn, O and H, at 450 eV, in a periodic amorphous cell of about 72 metal atoms, made self-consistent at the one k-point (¼, ¼, ¼). Each run begins with a rough one in PBEsol, which in a charged cell gives a BRMIX warning, as it starts from neutral atoms. Every run is a single point at a structure that r²SCAN relaxed in our DFT code, in a cell that a learned potential had quenched. A defect's structure is a minimum from a search about one site. It needn't be the lowest there, nor its charge the stable one. The cell has one defect for about 100 O, and a uniform background cancels any charge. Its O are matched to the perfect film's by the least movement, which also names any vacant site, and a distance from the defect is from the nearest of that site and its H. r²SCAN and LAK are meta-GGAs, and HSE06 is a screened hybrid. A quadrupole coupling, as NMR sees it, is C_Q = eQV_zz/h, where V_zz is the largest principal value in size of the electric field gradient at the nucleus, with the atoms at rest and no spin. η is that tensor's asymmetry, from 0 to 1, and near 1 the sign of C_Q means little. Q is 2.85783 for ²H, −25.58 for ¹⁷O, 772 for ¹¹⁵In, 107 for ⁷¹Ga and 122 for ⁶⁷Zn, in mb (Pyykkö, Mol. Phys. 116, 1328, 2018), the last good to 8%. The cores are frozen, so their polarisation is left out. The atoms described are any H, any hydroxyl's O, the nearest metal to any H on metal and, where electrons are trapped, the nearby metal or pair of metals whose spheres gain most s electrons in r²SCAN. Beside an H, those must also match the metals that hold the electrons in our DFT code. If that leaves no O or no metal, the most changed one is added, which is that within 4 Å whose 1s level the defect moves most, up or down. In, Ga and Zn count as bonded to O within 2.65, 2.35 and 2.5 Å, and to H within 2.45, 2.2 and 2.25, and H to O within 1.3.", "film's_making": "The film is modelled by 7 cubic, periodic and stoichiometric cells of 180 atoms, with no surface and no hydrogen of their own. A learned potential cooled each from a melt, at 30 K/ps from 1,900 to 700 K, at no pressure. Most compositions were cooled more slowly, but those like this one then tend to crystallise. 5 more of this film's cells were dropped for beginning to crystallise. r²SCAN relaxed the cells to zero pressure, though a cube keeps a shear stress of about 1 GPa, and aged them: it put a vacancy (neutral, and +2) or a proton at each O, or a hydride beside each metal atom, relaxed, undid that and relaxed again, and kept any form that was over 0.04 eV lower with no O–O or metal–metal bond. A wider search can still find lower ones. A sputtered or ALD film isn't made so, and its structure may differ.", "known_errors": "Against PySCF's r²SCAN with all electrons in 11 small molecules, the gradients at In, Ga and Zn were on average 10 to 12% too small with the usual potentials, and 2 to 4% with semicore ones, which free the next s and p shells. With either they were about 4% too small at O, and 3% too large at H. In four cells of amorphous InGaZnO₄, semicore potentials raised In's by 10%, Ga's by 9% and Zn's by 4%. No value here is corrected for that. In five defects' cells with the usual potentials, a cutoff of 600 eV or four k-points moved an element's in r²SCAN by under 1% on average. No larger cell was tried, and no second code has repeated a film.", "lab_check": "Against seven measured couplings of Zn, Ga and O in crystalline oxides and hydroxides, r²SCAN's median miss was 20%, which misses our bar of 15%, LAK's 20% and HSE06's 18%. r²SCAN's were 20 to 26% too small at three Ga, 43% at the one Zn, and up to 17% too large at three O. With semicore potentials, which we tried afterwards, its median miss was 18%. We found none at In or H, or in a film.", "series": "Quadrupole couplings: added H atoms in amorphous In₂O₃", "cell": {"name": "cell 6, site 78", "atoms_with_no_defect": "In72 O108", "side_Å": 13.45, "film's_density_g/cm³": 6.77}, "charge": "−1", "hydrogen_is": "H on metal", "atoms_within_4_Å_of_the_defect_or_described_below,_by_their_numbers_in_this_cell,_xyz_in_Å": "H 180: 0.00 0.00 0.00; In 65: -1.08 0.07 1.73; In 64: 1.79 -0.91 0.54; In 7: -1.11 1.78 -1.25; O 129: -2.28 1.13 0.33; O 144: 0.69 -0.89 2.39; O 164: 0.46 -2.63 0.33; O 78: 2.33 -0.48 -1.46; O 151: 0.28 2.78 0.17; In 71: -1.48 -2.36 -0.49; O 97: -0.51 0.55 -2.98; O 178: -2.22 -1.67 1.37; O 120: 2.88 0.96 0.84; In 58: 1.03 -0.83 -3.06; O 116: -0.10 -2.51 -2.23; O 106: -2.80 -1.16 -1.61; O 105: -1.29 1.94 2.69; In 53: 2.26 2.81 1.52; In 33: 3.27 1.68 -1.34", "about_this_form": ["This form came from a search for H on metal, which usually isn't the lowest at this charge: in r²SCAN a hydroxyl beside a metal–metal bond is often lower."], "nuclei": [{"nucleus": "²H of atom 180", "is": "an H on metal", "neighbours_(and_how_many_O_each_metal_has)": "In at 2.05 Å (4 O), In at 2.08 Å (5 O), In at 2.44 Å (5 O); nearest O at 2.56 and 2.65 Å", "C_Q_MHz": {"r²SCAN": -0.023, "LAK": -0.025, "HSE06": -0.024}, "η": {"r²SCAN": 0.58, "LAK": 0.59, "HSE06": 0.57}}, {"nucleus": "¹⁷O of atom 105", "is": "the most changed O within 4 Å", "neighbours_(and_how_many_O_each_metal_has)": "In at 2.12 Å (4 O), In at 2.15 Å (6 O), In at 2.32 Å (6 O), In at 2.35 Å (6 O)", "from_the_defect_Å": 3.56, "in_the_perfect_film": "In at 2.09 Å (4 O), In at 2.23 Å (5 O), In at 2.26 Å (5 O), In at 2.32 Å (6 O)", "moved_from_there_Å": 0.18, "in_the_perfect_film_in_r²SCAN": {"C_Q_MHz": 5.08, "η": 0.66}, "C_Q_MHz": {"r²SCAN": 4.26, "LAK": 3.99, "HSE06": 4.47}, "η": {"r²SCAN": 0.66, "LAK": 0.71, "HSE06": 0.62}}, {"nucleus": "¹¹⁵In of atom 65", "is": "the nearest metal to an H on metal", "neighbours": "O at 2.11, 2.12, 2.12 and 2.13 Å; H at 2.05 Å; nearest metal In at 3.27 Å", "from_the_defect_Å": 2.05, "in_the_perfect_film": "O at 2.09, 2.09, 2.10 and 2.13 Å; nearest metal In at 3.28 Å", "moved_from_there_Å": 0.49, "in_the_perfect_film_in_r²SCAN": {"C_Q_MHz": -279, "η": 0.91}, "C_Q_MHz": {"r²SCAN": 292, "LAK": 285, "HSE06": 305}, "η": {"r²SCAN": 0.28, "LAK": 0.28, "HSE06": 0.3}}], "other_atoms_within_4_Å": {"columns": "the atom (and its neighbours), its distance from the defect in Å, C_Q in MHz in the perfect film in r²SCAN, the same here in r²SCAN, LAK and HSE06, and η here in r²SCAN", "rows": ["In 64 (5 O and 1 H, was 5 O) 2.08 -177 -147 -145 -156 0.60", "In 7 (5 O and 1 H, was 6 O) 2.44 328 326 322 341 0.80", "O 129 (In4) 2.56 -1.54 2.23 2.07 2.33 0.51", "O 144 (In4, was In3) 2.64 4.91 -3.17 -2.98 -3.26 0.93", "O 164 (In4) 2.69 2.21 3.30 3.22 3.35 0.18", "O 78 (In4) 2.79 1.70 1.47 1.30 1.59 0.45", "O 151 (In4) 2.80 -2.75 -2.85 -2.74 -2.98 0.87", "In 71 (5 O, was 6 O) 2.83 155 227 224 238 0.51", "O 97 (In4) 3.07 -1.64 -1.86 -1.67 -2.03 0.26", "O 178 (In3, was In4) 3.10 2.60 4.93 4.61 5.20 0.17", "O 120 (In4) 3.15 -2.43 -2.55 -2.37 -2.70 0.32", "In 58 (5 O) 3.33 191 211 210 221 0.60", "O 116 (In4) 3.36 1.13 1.31 -1.27 1.38 0.95", "O 106 (In4) 3.44 -1.74 -2.09 -2.01 -2.16 0.49", "In 53 (5 O) 3.91 -302 -307 -303 -326 0.38", "In 33 (6 O) 3.91 211 191 189 201 0.43"]}, "run_times": ["r²SCAN ground state, with core levels and field gradients, in VASP, 2 runs (180 to 181 atoms): 512 to 550 s each on 16 vCPUs (AMD EPYC, Intel Xeon).", "LAK ground state, with core levels and field gradients, in VASP (181 atoms): 830 s on 16 vCPUs (Intel Xeon).", "HSE06 ground state, with core levels and field gradients, in VASP (181 atoms): 3,811 s on 16 vCPUs (AMD EPYC)."]}